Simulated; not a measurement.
{"formula": "Sc7GeS5", "space_group": "Cmcm", "property": "surface energy and work function", "of": {"face": "(0 0 1)", "termination": "half a plane of S, with Sc at 0.80 Å, S at 1.57 Å and Sc at 2.48 Å beneath it as cut"}, "method": {"name": "r²SCAN on a slab", "program": "dft", "known_error": "In our r²SCAN tests, work functions were 0.2 eV too low on average and up to 0.7 (37 faces of 16 crystals), and five elements' mean surface energies within 21% of measurement; compounds' are untested."}, "notes": ["The surface stress is rough: in our test on one face of a metal, it went from 0.8 to 1.9 N/m with the mesh and the thickness.", "The cut leaves half of one plane on each side, and a face that ends in a whole plane can have very different values.", "The cut breaks 22.4 Sc–S (2.58 to 2.72 Å) and 8.9 Sc–Sc (3.62 Å) bonds per nm², for the two new faces together.", "The slab is bare and stoichiometric. A learned potential (PET-OMat) chose its cut and starting positions, from which r²SCAN relaxed it. A reconstruction may have been missed, and no other thickness was tried."], "values": {"surface_energy_J_per_m2": 1.09, "work_function_eV": 3.41, "tensile_surface_stress_averaged_over_directions_N_per_m": 1.2, "outer_atoms_move_out_from_slab_middle_A": {"S": 0.07}}, "structure": {"cell": {"a": 3.707, "b": 12.062, "c": 21.574}, "sites": [["Sc", "4c", 0, 0.4677, 0.25], ["Sc", "8f", 0, 0.094, 0.6148], ["Sc", "8f", 0, 0.1837, 0.1783], ["Sc", "8f", 0, 0.3606, 0.537], ["Ge", "4c", 0, 0.8047, 0.25], ["S", "4a", 0, 0, 0], ["S", "8f", 0, 0.2749, 0.0726], ["S", "8f", 0, 0.4526, 0.6429]], "relaxed_in": "r²SCAN", "starting_structure": "a calculated one from the Alexandria database", "slab": {"atoms": 52, "thickness_A": 21.6, "surface_cell": {"a": 6.31, "b": 7.41, "gamma": 107.1}}}, "ground_state": {"method": "r²SCAN", "program": "dft", "energy_above_hull_meV_per_atom": 15, "magnetic_order": "none"}, "notes_on_the_results": {"notes": ["Another cut of this face gives 1.06 J/m², as the mean of its two sides.", "Another cut of this face gives 1.04 J/m², as the mean of its two sides."]}, "run_times": {"this_property": ["The learned potential PET-OMat, first guess at the structure, which DFT may not use (26 atoms): 12 s on 4 vCPUs (Intel Xeon).", "The learned potential PET-OMat, screening and relaxations of candidate slabs, 4 runs: from 8 s (at most 112 atoms) to 5.0 min (at most 112 atoms, 13 faces) on 16 vCPUs (AMD EPYC), summing to 7.7 min.", "r²SCAN relaxation in a fixed cell, 5 runs (cell with vacuum): from 83 s (52 atoms, 30 k-points, 6 steps) to 3.2 min (104 atoms, 10 k-points, 5 steps) on 16 vCPUs, summing to 12 min.", "r²SCAN single point, 8 runs: from 94 s (26 atoms, 540 k-points) to 4.3 min (26 atoms, 525 k-points) on 16 vCPUs, summing to 20 min.", "r²SCAN single point (26 atoms, 504 k-points): 8.1 min on 4 vCPUs (Intel Xeon Platinum 8259CL).", "Together these used 11 vCPU-hours.", "These runs were for 5 cuts of its faces together."]}}